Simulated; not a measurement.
{"formula": "SmNiB4", "space_group": "I4/mmm", "property": "electric field gradients and quadrupole couplings", "method": {"name": "r²SCAN", "program": "our DFT code", "known_error": "In our tests on 74 crystals, 83 quadrupole couplings of various elements lay typically 10% from the measured ones, and within 25% four times in five, though small ones can be far off."}, "notes": ["The gradients are for atoms at rest. Vzz is the tensor's principal value of largest size. A coupling is the size of eQVzz/h, for the isotope's tabulated quadrupole moment Q (Stone, IAEA, INDC(NDS)-0833, 2021). A site's number counts its element's sites in the structure's order.", "The gradient at Ni is less sure than the known error says. In our repeats of gradients over 0.3 × 10²¹ V/m² that passed our other checks, our DFT code's and VASP's sizes differed by over a quarter at 17 of 48 sites of Ni and 12 of 44 of Ir, against 4% of all others.", "In our tests on five metals of lanthanides with 4f in the core, each relaxed in both codes, our DFT code's and VASP's gradients at atoms other than the lanthanide and Pt differed by up to a quarter, and small ones and their asymmetries by more.", "Any hyperfine field from the 4f moments of Sm is left out.", "The remaining notes are on the crystal's structure and ground state.", "Sm is calculated as trivalent, with its 4f electrons held in the core, so their moment and levels are left out. Its PAW file is pslibrary's, regenerated with an added f projector that was set by agreement with VASP."], "caution": "Some of these results are doubtful; see the notes after them.", "values": {"sites": {"Sm1": {"Vzz_1e21_V_per_m2": null}, "Sm2": {"Vzz_1e21_V_per_m2": null}, "Ni": {"Vzz_1e21_V_per_m2": -3.43, "asymmetry": 0.85, "isotope": "61Ni", "quadrupole_coupling_size_MHz": 13.4, "highest_NQR_line_MHz": 7.48}, "B1": {"Vzz_1e21_V_per_m2": -0.75, "asymmetry": 0.74, "Vzz_axis": "at right angles to c (towards a neighbouring B)", "isotope": "11B", "quadrupole_coupling_size_MHz": 0.74, "highest_NQR_line_MHz": 0.403}, "B2": {"Vzz_1e21_V_per_m2": -0.97, "asymmetry": 0.53, "Vzz_axis": "at 22° to its shortest bond (to B)", "isotope": "11B", "quadrupole_coupling_size_MHz": 0.952, "highest_NQR_line_MHz": 0.497}}}, "structure": {"cell": {"a": 7.593, "c": 8.577}, "sites": [["Sm", "4d", 0, 0.5, 0.25], ["Sm", "4e", 0, 0, 0.295], ["Ni", "8i", 0.227, 0, 0], ["B", "16l", 0.2233, 0.3876, 0], ["B", "16m", 0.2338, 0.2338, 0.1518]], "relaxed_in": "r²SCAN", "starting_structure": "a calculated one from the Materials Project"}, "ground_state": {"method": "r²SCAN", "program": "our DFT code", "energy_above_hull_meV_per_atom": 0, "magnetic_order_without_4f_moments": "none"}, "notes_on_the_results": {"notes": ["In 10²¹ V/m², Vzz comes out as −0.18 (asymmetry 0.00) at Sm1 and −6.14 (asymmetry 0.00) at Sm2. That isn't given as a value, since the 4f electrons are frozen as a round shell, which leaves out their own gradient.", "By Löwdin's projections, B1's p orbital along the axis of Vzz holds 0.90 electrons, and the two across it 0.83 each on average; B2's p orbital along the axis of Vzz holds 0.89 electrons, and the two across it 0.87 each on average. These counts move charge from anions to cations, so they compare only between sites with like neighbours, and to about 0.03 electron. In our tests an imbalance of under 0.2 electron followed the gradient poorly.", "At Ni, a coarser mesh of k-points may change the gradient by up to a quarter, or by 0.04 × 10²¹ V/m² where it is small.", "Where the asymmetry is near 1, Vzz's sign and axis say little."]}, "run_times": {"this_property": ["Our DFT code, r²SCAN single point with electric field gradients, 2 runs (24 atoms): 10 s (7×7×7 k-mesh) and 15 s (720 k-points) on 16 vCPUs (AMD EPYC).", "Our DFT code, r²SCAN single point (24 atoms, 7×7×7 k-mesh): 12 s on 16 vCPUs (AMD EPYC).", "Together these used 9.9 vCPU-minutes."]}}